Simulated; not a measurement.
{"formula": "HgCd2SeS2", "space_group": "Cmc2_1", "property": "point defect", "of": {"defect": "V on Cd's site"}, "method": {"name": "r²SCAN+rVV10 supercell at one k-point, searched from several starting structures in PBEsol, corrected for its size, and set against HSE06's band edges", "program": "VASP 6.6.1, with our DFT code for the band edges and the permittivity, and pydefect 0.10.1 for the correction", "known_error": "Twenty-nine levels of Ti to Cu, nearly all in tetrahedral semiconductors, were 0.2 eV from measured ones on average, but both in gaps of over 3.5 eV were 0.8 too high; formation energies were 0.5 eV off for Schottky and Frenkel pairs, nearly all in halides, and a like calculation of neutral oxygen vacancies was 0.8 eV off."}, "notes": ["Charges from +3 to −1 were calculated, in a supercell of 48 atoms whose images lie 10.0 Å apart. There, at one mean-value k-point, away from Γ, VASP relaxed 26 defect structures with PBEsol, and then, with r²SCAN+rVV10, the best at each charge that the defect held. A relaxation stops, often at its first step in the second functional, once it is predicted to gain under 4 meV more in the first or 8 meV in the second, and that gain is counted. One that runs out of steps may have up to 50 meV left. The size correction (after Kumagai and Oba) uses a static permittivity of 11.2 to 13.3 by axis.", "The remaining notes are on the crystal's structure and ground state.", "Without spin–orbit coupling, a narrow gap in r²SCAN+rVV10 of a compound of Sb, Te, Hg or Tl can be too wide as well as too narrow."], "caution": "Some of these results are doubtful; see the notes after them.", "values": {"host_band_gap_eV": 1.39, "stable_charges": [3, 2, 1, 0], "further_charges_may_be_stable": true, "transition_levels": [{"charges": "+3/+2", "above_valence_band_eV": 0.1, "below_conduction_band_eV": 1.29}, {"charges": "+2/+1", "above_valence_band_eV": 0.27, "below_conduction_band_eV": 1.12}, {"charges": "+1/0", "above_valence_band_eV": null, "below_conduction_band_eV": null}], "formation_energy_with_fermi_level_at_valence_band_top_eV": {"+3": -0.49, "+2": -0.39, "+1": -0.12, "0": null}, "formation_energy_with_fermi_level_in_mid_gap_eV": 0.57, "growth_for_these_energies": {"favours_the_defect": "most", "chemical_potentials_from_elements_at_0_K_eV": {"V": -2.25, "Cd": -0.95}, "in_equilibrium_with": ["the phases into which the crystal would decompose, in its place", "elemental Hg", "solid CdS from the Materials Project", "solid HgSe from the Materials Project", "solid CdSe from the Materials Project", "solid V₃S₄ from the Materials Project"]}, "unpaired_electrons": {"+3": 0, "+2": 1, "+1": 2}, "capture_of_a_carrier": {"charge_before": 2, "captures": "electron", "zero_phonon_line_eV": 1.12, "relaxation_energy_eV": 0.35, "mean_phonon_energy_meV": 34, "huang_rhys_factor": null, "classical_barrier_to_nonradiative_capture_eV": 0.41, "emission_peak_if_radiative_eV": 0.77, "emission_width_at_300_K_eV": 0.34}}, "structure": {"cell": {"a": 12.623, "b": 7.278, "c": 6.87}, "sites": [["Hg", "4a", 0, 0.1774, 0], ["Cd", "8b", 0.1722, 0.3383, 0.4831], ["Se", "4a", 0, 0.1718, 0.6115], ["S", "8b", 0.1696, 0.3363, 0.114]], "relaxed_in": "r²SCAN+rVV10", "starting_structure": "a calculated one from the Alexandria database"}, "ground_state": {"method": "r²SCAN+rVV10", "program": "our DFT code", "energy_above_hull_meV_per_atom": 29, "magnetic_order": "none"}, "notes_on_the_results": {"notes": ["Aligned by the mean electrostatic potential, HSE06's valence-band top lies 0.32 eV below r²SCAN+rVV10's, and its conduction-band bottom 0.27 eV above r²SCAN+rVV10's, whose gap is 0.80 eV with the supercell's settings. These values leave out spin–orbit coupling, which narrows the ground state's gap by 0.03 eV. Unless it is said below, a deep level stays put while those edges move, so its depth changes by that edge's shift.", "The level (+1/0) isn't given: a further electron may well be held like the one before it, but this method can't show how deeply. It isn't known whether the defect can turn negative.", "At a charge of +3, it has 3 S at 2.19 Å and 1 Se at 2.30 Å, where Cd had 3 S at 2.53 Å and 1 Se at 2.64 Å. At a charge of +2, with one unpaired electron and 83% of the atoms' spin on one V, it has 3 S at 2.24 Å and 1 Se at 2.37 Å, where Cd had 3 S at 2.53 Å and 1 Se at 2.64 Å. At a charge of +1, with two unpaired electrons and 90% of the atoms' spin on one V, it has 3 S at 2.33 Å and 1 Se at 2.46 Å, where Cd had 3 S at 2.53 Å and 1 Se at 2.64 Å.", "These energies put the crystal 29 meV per atom above its competing phases of other formulas, which is within the functional's error, so it is taken as level with them, which narrows the chemical potentials' range or fixes them.", "At a charge of +2 the defect can capture an electron from the conduction-band bottom, which frees 1.12 eV. The atoms then move, by 6.5 amu^½ Å in mass-weighted distance, and give 0.35 eV to phonons, so the emission peaks at 0.77 eV. Of that relaxation, 0.06 eV is the correction for the cell's size, mostly for the ions' polarisation beyond it. The motion and its forces are only those within the cell. By the forces that set off that motion, the phonons' mean energy is 34 meV, and so the Huang–Rhys factor is 11. That makes the band 0.26 eV wide at half its height in the cold, and 0.34 eV at 300 K. The two states' parabolas cross 0.41 eV up, which is the classical barrier to capture without light. Any error in HSE06's gap passes into these energies. Stiff modes rule the phonons' mean energy, and far softer ones the atoms' motion, so that Huang–Rhys factor can't be trusted. This isn't the light of a transition within V's own d or f shells, which wasn't calculated. In our tests in GaN, this method's emission peaks were 0.15 to 0.9 eV too low.", "Where V has a partly filled d or f shell, its levels are less sure, since r²SCAN misplaces such a shell. That near the valence-band top, and at so high a charge, (+3/+2) and (+2/+1) may not lie in the gap at all, given the error of the correction for the cell's size.", "These further numbers aren't settled. By r²SCAN+rVV10's own states, at +3, +2, +1, 0 and −1, (+1/0) lies 0.18 eV inside the conduction band.", "These numbers aren't settled, and are only for information. With the Fermi level at the valence-band top, the formation energy came out at 1.26 eV or less at a charge of 0. A bound isn't a run's energy, but that of the next charge with a weakly bound carrier added.", "With the Fermi level less than 0.20 eV above the valence-band top its energy is below zero, so it would form until it had pushed the Fermi level back.", "The level (+3/+2) lies inside r²SCAN's own valence band, and would leave the gap if it moved with that edge to HSE06's. The level (+2/+1) lies inside r²SCAN's own valence band, and would leave the gap if it moved with that edge to HSE06's. The charge +2 is stable by only 0.08 eV, which is within this method's error, so it may not be stable at all. Only the nearest neighbours are listed, so longer bonds may be left out."]}, "run_times": {"this_property": ["Our DFT code, r²SCAN single point, 2 runs (12 atoms): 14 s (36 k-points) and 27 s (120 k-points) on 4 vCPUs (AMD EPYC).", "Our DFT code, r²SCAN single point with band energies (12 atoms, 72 k-points, bands at 84 k-points): 18 s on 16 vCPUs (AMD EPYC).", "Our DFT code, r²SCAN single point with band energies (12 atoms, 72 k-points, bands at 4 k-points): 24 s on 4 vCPUs (AMD EPYC).", "Our DFT code, HSE06 single point (12 atoms, 60 k-points): 1.8 min on 16 vCPUs (AMD EPYC).", "Our DFT code, r²SCAN single point with band energies (12 atoms, 64 k-points, bands at 4 k-points): 17 s on 4 vCPUs (AMD EPYC).", "Our DFT code, r²SCAN DFPT Γ-point phonons, permittivity and Born charges with their ground state (12 atoms, 72 k-points, further k-points of its own for the field's response): 1.8 min on 16 vCPUs (AMD EPYC).", "pydefect, finite-size charge corrections, 29 runs: 2 to 3 s each on 4 vCPUs, summing to 59 s.", "Its runs, timed or not, include those on the perfect crystal, and any on an element, but not those behind its hull of competing phases."]}}